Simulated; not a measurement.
{"formula": "Cs2HgSnI4", "space_group": "C2/m", "property": "Bader charges", "method": {"name": "r²SCAN+rVV10, with Bader's analysis of the density", "program": "our DFT code", "known_error": "In our tests on over 100 crystals, our DFT code's and VASP's mean charges of an element differed by 0.01 e in the median, and by about 0.3 e at most, in perchlorates, where our DFT code's match a calculation with all the electrons."}, "notes": ["Sites are numbered by element in the order of the structure's list, and are given only where an element's atoms differ by 0.05 e or more.", "A Bader charge is not an oxidation state: in a salt it's usually smaller, and in an alloy it also counts how the atoms share the space.", "Our own script averages the atoms' charges, and gives any maximum of the density on a bond between two like atoms of a non-metal or metalloid to those atoms.", "The values leave out spin–orbit coupling.", "The remaining notes are on the crystal's structure and ground state.", "The gap of a halide in r²SCAN+rVV10 is typically 25 to 35% too narrow, by our tests.", "With spin–orbit coupling a gap in r²SCAN+rVV10 is usually too narrow, so it needn't be nearer the real one than the gap without."], "values": {"mean_charges_e": {"Cs": 0.8, "Hg": -0.06, "Sn": 1.0, "I": -0.64}, "charges_of_unlike_sites_e": {"I1": -0.61, "I2": -0.66}, "mean_basin_volumes_Å3": {"Cs": 38.5, "Hg": 42.3, "Sn": 26.1, "I": 51.9}}, "structure": {"cell": {"a": 14.446, "b": 4.969, "c": 10.336, "beta": 107.87}, "sites": [["Cs", "4i", 0.3126, 0, 0.7987], ["Hg", "2a", 0, 0, 0], ["Sn", "2d", 0, 0.5, 0.5], ["I", "4i", 0.1256, 0, 0.443], ["I", "4i", 0.3837, 0, 0.1868]], "relaxed_in": "r²SCAN+rVV10", "starting_structure": "a calculated one from the Alexandria database"}, "ground_state": {"method": "r²SCAN+rVV10", "program": "our DFT code", "energy_above_hull_meV_per_atom": 80, "magnetic_order": "none"}, "run_times": {"this_property": ["Our DFT code, r²SCAN+rVV10 single point with Bader charges (8 atoms, 120 k-points): 63 s on 4 vCPUs (Intel Xeon)."]}}